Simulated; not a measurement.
{"formula": "SrBi2O4", "space_group": "C2/m", "property": "vacancy", "of": {"defect": "Bi vacancy", "site": ["Bi", "4i", 0.101, 0, 0.8121], "charge": 0}, "method": {"name": "r²SCAN+rVV10 supercell, relaxed in a fixed cell", "program": "dft", "known_error": "In 25 pure metals the vacancy's energy was 0.3 eV from the measured one on average and up to 1.1 eV off, and five vacancies other than O's in compounds with a gap were 0.2 to 1.1 eV too low; no alloy or metallic compound was checked, and of magnetic compounds only two oxides, whose O vacancies were 0.3 and 0.9 eV too high."}, "notes": ["It is in a supercell of 84 atoms that repeats every 12.0 Å.", "In the compound the chemical potential of Bi is at most its element's, and wherever it is lower, the vacancy costs less by as much.", "Only the neutral defect was calculated, though in a crystal with a gap a charged one may cost less.", "An element's sites are numbered in the order in which the structure lists them.", "The values leave out spin–orbit coupling.", "The remaining notes are on the crystal's structure and ground state.", "Without spin–orbit coupling, a wide gap in r²SCAN+rVV10 of an oxide of Bi is typically within about 10% of the measured edge of absorption.", "With spin–orbit coupling a gap in r²SCAN+rVV10 is usually too narrow, so it needn't be nearer the real one than the gap without."], "caution": "Some of these results are doubtful; see the notes after them.", "structure": {"cell": {"a": 19.22, "b": 4.328, "c": 5.991, "beta": 93.55}, "sites": [["Sr", "4i", 0.2349, 0, 0.2605], ["Bi", "4i", 0.101, 0, 0.8121], ["Bi", "4i", 0.4248, 0, 0.7258], ["O", "4i", 0.0914, 0, 0.1713], ["O", "4i", 0.2056, 0, 0.8501], ["O", "4i", 0.3267, 0, 0.5764], ["O", "4i", 0.4057, 0, 0.0739]], "relaxed_in": "r²SCAN+rVV10", "starting_structure": "a calculated one from the Materials Project"}, "values": {"formation_energy_with_its_atom_put_in_its_element_eV": 5.13, "the_same_with_no_atom_moved_eV": 7.89, "element_as": "rhombohedral Bi (space group R-3m)", "change_of_net_moment_muB": 1.0}, "ground_state": {"method": "r²SCAN+rVV10", "program": "dft", "energy_above_hull_meV_per_atom": 0, "magnetic_order": "none"}, "notes_on_the_results": {"notes": ["Of the sites that DFT relaxed, the cheapest is Bi1.", "Relaxing moves the nearest atoms: 4 O by between 0.34 Å inwards and 0.81 Å outwards. That counts only the distance from the site, and the whole move is up to 1.39 Å. The distances that shorten by 0.4 Å or more, to under 3.6 Å, are 1 O–O from 3.10 to 1.31 Å, 1 O–Sr from 3.53 to 3.10 Å, 1 Bi–O from 3.83 to 3.03 Å, 1 Bi–O from 4.27 to 3.15 Å, 1 O–O from 4.14 to 3.43 Å, 1 O–O from 3.99 to 3.44 Å and 1 more, which may include new bonds.", "The crystal's gap in r²SCAN+rVV10 is 3.07 eV, and the vacancy leaves 1.0 empty states in it, about 1.5 eV above the valence band. Its filled levels lie up to about 0.1 eV above the valence band.", "Many real oxides, nitrides and halides trap a hole on one or two anions beside a cation's vacancy, and a functional without exact exchange tends to spread it. So such a vacancy's empty levels may lie much deeper in the gap, and nothing here shows that it is a shallow acceptor.", "A learned potential (PET-OMat) gave DFT its first guesses. It also pushed the atoms around this vacancy to look for other minima, and the lowest that it reached in that way led DFT to a higher form. Six further starting structures for DFT had a new bond between two of the vacancy's anions. One of those gave the lowest form. Also relaxed: Bi2 from a starting structure with bonded anions, 0.19 eV higher (its largest move is O's 1.24 Å, its shortest new contact is O–O at 1.33 Å and its highest filled level lies about 0.8 eV above the valence band); Bi2 from a pushed guess, 0.22 eV higher (its largest move is O's 2.12 Å, its shortest new contact is O–O at 1.33 Å and its highest filled level lies about 0.9 eV above the valence band); Bi2 from a starting structure with bonded anions, 0.31 eV higher (its largest move is O's 1.40 Å, its shortest new contact is O–O at 1.32 Å and its highest filled level lies about 0.3 eV above the valence band); Bi1 from the undistorted crystal, 0.38 eV higher; Bi1 from a pushed guess, 0.68 eV higher; Bi2 from a starting structure with bonded anions, 0.97 eV higher; Bi1 from a starting structure with bonded anions, 1.49 eV higher; Bi2 from the undistorted crystal, 1.76 eV higher."]}, "run_times": {"this_property": ["The learned potential PET-OMat, relaxations of a supercell with a vacancy (83 atoms, 2 defect positions): 83 s on 16 vCPUs (Intel Xeon).", "r²SCAN+rVV10 relaxation in a fixed cell, 21 runs (6 k-points): from 53 s (84 atoms, 6 steps) to 4.4 min (83 atoms, spin-polarised, 8 steps) on 16 vCPUs (AMD EPYC), summing to 43 min.", "r²SCAN+rVV10 single point, 23 runs: from 9 s (14 atoms, 96 k-points) to 2.3 min (83 atoms, 16 k-points, spin-polarised) on 16 vCPUs (AMD EPYC), summing to 25 min.", "r²SCAN+rVV10 single point (14 atoms, 36 k-points): 17 s on 4 vCPUs (AMD EPYC).", "Together these used 18 vCPU-hours.", "Its runs, timed or not, include those on the perfect crystal, but not any shared ones behind its element's energy."]}}